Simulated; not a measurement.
{"formula": "LiCo2Ge", "space_group": "Fm-3m", "property": "surface energy and work function", "of": {"face": "(1 0 0)", "terminations": ["LiGe, with 2 Co at 1.39 Å beneath it as cut", "2 Co, with LiGe at 1.39 Å beneath it as cut"]}, "method": {"name": "r²SCAN on a slab", "program": "dft", "known_error": "In our r²SCAN tests on four faces of Fe and Ni, work functions were 0.25 to 1.0 eV too low, and Fe's mean surface energy matched measurement; other magnets' are untested."}, "notes": ["The surface stress is rough: in our test on one face of a metal, it went from 0.8 to 1.9 N/m with the mesh and the thickness.", "The moments are sizes, for each element's outermost atoms, however deep those lie. Each is within a sphere whose radius is about 0.4 of its atom's shortest bond, so a change in that bond at the face changes the value by that alone.", "The cut breaks 25.8 Co–Ge (2.40 to 2.41 Å), 25.8 Li–Co (2.41 to 2.42 Å), 12.9 Co–Co (2.77 to 2.79 Å) and 12.9 Li–Ge (2.78 Å) bonds per nm², for the two new faces together.", "The slab's two sides differ, so its energy and stress are their means, and any pair of numbers is in the order of the terminations.", "The slab is bare and stoichiometric. A learned potential (PET-OMat) chose its cut and starting positions, from which r²SCAN relaxed it, with its middle held. A reconstruction may have been missed, and no other thickness was tried.", "The remaining notes are on the crystal's structure and ground state.", "r²SCAN puts the magnetic metals Cr, Fe and Co too low in energy beside many of their compounds, so one that has been made can seem unstable, most of all where that element is among its competing phases."], "caution": "Some of these results are doubtful; see the notes after them.", "values": {"mean_surface_energy_J_per_m2": 1.62, "work_function_eV": [2.92, 4.53], "mean_tensile_surface_stress_averaged_over_directions_N_per_m": 2.7, "outer_atoms_move_out_from_slab_middle_A": [{"Ge": -0.14, "Li": 0.4}, {"Co": 0.22}], "moment_within_spheres_of_topmost_atoms_μB": [{"Co": 0.58}, {"Co": 1.87}], "their_moment_within_spheres_in_the_crystal_μB": [{"Co": 0.6}, {"Co": 0.6}]}, "structure": {"cell": {"a": 5.564}, "sites": [["Li", "4a", 0, 0, 0], ["Co", "8c", 0.25, 0.25, 0.25], ["Ge", "4b", 0.5, 0.5, 0.5]], "relaxed_in": "r²SCAN", "starting_structure": "a measured one from the Crystallography Open Database", "slab": {"atoms": 32, "thickness_A": 11.1, "surface_cell": {"a": 3.93, "b": 7.87, "gamma": 90.0}}}, "ground_state": {"method": "r²SCAN", "program": "dft", "energy_above_hull_meV_per_atom": 95, "magnetic_order": "antiferromagnetic"}, "notes_on_the_results": {"notes": ["Those differ slightly, which adds to the error of any difference between the runs, and can by itself fail a check.", "The slab was started in the crystal's magnetic order, and no other was tried, but the spins of some Co atoms near a face turned over.", "The remaining notes are on the crystal's structure and ground state.", "Its volume ends 6% smaller than in the measured structure from which it began, which is beyond the usual error.", "DFT often gives a metal weak moments that the real one lacks, so this one's may not be real."]}, "run_times": {"this_property": ["The learned potential PET-OMat, first guess at the structure, which DFT may not use (8 atoms): 12 s on 4 vCPUs (Intel Xeon).", "The learned potential PET-OMat, screening and relaxations of candidate slabs, 4 runs (at most 96 atoms): from 30 s (1 face) to 2.0 min (7 faces) on 16 vCPUs (AMD EPYC), summing to 3.6 min.", "r²SCAN relaxation in a fixed cell, 2 runs (spin-polarised, cell with vacuum): 1.9 min (48 atoms, 36 k-points, 5 steps) and 4.7 min (32 atoms, 50 k-points, 9 steps) on 16 vCPUs (Intel Xeon).", "r²SCAN single point, 8 runs (spin-polarised): from 22 s (8 atoms, 2,156 k-points) to 4.9 min (32 atoms, 98 k-points, cell with vacuum) on 16 vCPUs (Intel Xeon), summing to 15 min.", "r²SCAN relaxation in a fixed cell, 2 runs (spin-polarised, cell with vacuum, 4 steps): 81 s (16 atoms, 100 k-points) and 19 min (32 atoms, 60 k-points) on 16 vCPUs.", "Together these used 12 vCPU-hours.", "These runs were for 4 cuts of its faces together."]}}